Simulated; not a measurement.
{"reaction": "[LiCl]2 → 2 LiCl", "what": "Splitting the dimer of lithium chloride, in the gas", "about": "Each species is calculated as one uncharged molecule in vacuum, in its lowest form found, whatever its form in a real solid, liquid or vapour. Molecules are chosen to fill series, and some have never been made.", "series": ["Splitting the dimer of MCl, in the gas", "Splitting the dimer of LiZ, in the gas"], "method": {"program": "The DFT code, in Gaussian basis sets, with all electrons and scalar relativity (X2C).", "structures": "Shapes, conformers and spins were searched with the learned potential OrbMol-v2. The lowest few of each spin were then relaxed in PBE0-D3(BJ), which also gave the harmonic vibrations. That used x2c-TZVPPall on C and H, and the energies' basis on other atoms.", "energies": "Single points on those structures, each with a search for lower electronic states, in x2c-TZVPPall (quadruple zeta from K on) with added diffuse functions, and with no counterpoise correction. Open shells are unrestricted, and so is a singlet where that lowers it. Each species has the spin that is lowest in ωB97M-V, which is the main method. ωB97M(2) is a double hybrid.", "CCSD(T)": "On restricted Hartree–Fock orbitals, in x2c-TZVPPall, plus MP2's change on going to x2c-QZVPPall with added diffuse functions. Hf to Hg instead have cc-pwCVTZ-PP and cc-pwCVQZ-PP, with core potentials. The valence is correlated, with any shells just under it, and the rest is frozen. It isn't extrapolated to a complete basis.", "thermal_terms": "An ideal gas at 1 bar, of rigid rotors with PBE0-D3(BJ)'s unscaled harmonic vibrations. The entropy of modes under about 100 cm⁻¹ is damped by Grimme's formula. Only one conformer counts, so entropies and free energies of floppy molecules are rough. All the methods share these terms, and the spin–orbit shift.", "charges_and_bond_orders": "Intrinsic charges and spin populations come from the DFT code's own form of intrinsic atomic orbitals, and bond orders are Wiberg–Mayer indices in similar orbitals.", "spin_orbit_coupling": "Only degenerate radicals' first-order lowering is counted, from their PBE0 orbitals, or for a free atom from the DFT code's built-in PBE atom."}, "check_against_measurements": "On 20 measured enthalpies of splitting dimers (halides of Li, Na, K, Al, Ga, In, Sn and Fe, and Al2Me6), ωB97M-V is off by a mean of 5 kJ/mol (3.1%), and passes the marks that were set beforehand. Its changes between like molecules are 14% off, and 28 of the 28 clear ones have the right sign. The other methods' mean errors are PBE0-D3(BJ) 3.7%, r²SCAN-D4 3.7%, ωB97M(2) 2.9%, CCSD(T) 1.5% on 12. CCSD(T)'s leaves out 2 cases with a free Cu atom or opposed spins, withheld by a rule made after this check showed that such values can be far off.", "check_of_the_search": "Of 139 random reactions that were searched again, with 2.5 times the effort and other random starts, 0 of 263 species and 2 of 32 saddles came out over 4 kJ/mol lower. The largest fall in a barrier was 41 kJ/mol (13%). The reaction enthalpies moved by a mean of 0.1 kJ/mol (0.04%). That leaves out 1 whose repeat hadn't ended.", "products_less_reactants": {"enthalpy_at_298_K_kJ_per_mol": {"ωB97M-V": 208.8, "PBE0-D3(BJ)": 213.5, "r²SCAN-D4": 209.0, "ωB97M(2)": 209.6, "CCSD(T)": 211.4}, "agreement": "The 5 values agree on its sign. They span 5 kJ/mol, or 2% of ωB97M-V's.", "its_parts_kJ_per_mol": {"ωB97M-V electronic energy": 212.0, "spin–orbit shift": 0.0, "PBE0-D3(BJ) zero-point energy": -5.6, "heating to 298 K": 2.4}, "PBE0-D3(BJ)_entropy_at_298_K_J_per_mol_K": 134, "ωB97M-V_Gibbs_energy_at_1_bar_kJ_per_mol": {"298 K": 169, "500 K": 142, "700 K": 116}, "D3(BJ)_dispersion's_part_of_PBE0's_value_kJ_per_mol": 6.2}, "ceilings_on_the_rate": {"method": "A rough ceiling, as no path was searched: the equilibrium constant, times the rate at which the two products would rejoin if every collision of hard spheres 5 Å across did so, and at most kT/h. A barrier to rejoining, a change of spin or the need to line up makes the real rate lower, perhaps by powers of ten. It's the forward rate alone, in the high-pressure limit, so a small molecule at a reactor's pressure can be far slower, and a surface far faster. The rates aren't checked against measurements, and an error of 10 kJ/mol changes one 8-fold at 300 °C. The methods share their entropies, whose error can be tenfold too, and isn't in the spread.", "200 °C": {"log10_of_the_rate_per_s": {"ωB97M-V": -6.4, "PBE0-D3(BJ)": -7.0, "r²SCAN-D4": -6.5, "ωB97M(2)": -6.5, "CCSD(T)": -6.7}, "spread_across_methods_in_powers_of_ten": 0.5, "in_ωB97M-V": {"set_by": "the products' parting", "ΔH_kJ_per_mol": 208, "log10_of_the_prefactor_of_exp(−ΔH/RT)_per_s": 16.5}}, "300 °C": {"log10_of_the_rate_per_s": {"ωB97M-V": -2.5, "PBE0-D3(BJ)": -2.9, "r²SCAN-D4": -2.5, "ωB97M(2)": -2.6, "CCSD(T)": -2.7}, "spread_across_methods_in_powers_of_ten": 0.4, "in_ωB97M-V": {"set_by": "the products' parting", "ΔH_kJ_per_mol": 207, "log10_of_the_prefactor_of_exp(−ΔH/RT)_per_s": 16.4}}, "400 °C": {"log10_of_the_rate_per_s": {"ωB97M-V": 0.3, "PBE0-D3(BJ)": -0.1, "r²SCAN-D4": 0.3, "ωB97M(2)": 0.2, "CCSD(T)": 0.1}, "spread_across_methods_in_powers_of_ten": 0.4, "in_ωB97M-V": {"set_by": "the products' parting", "ΔH_kJ_per_mol": 206, "log10_of_the_prefactor_of_exp(−ΔH/RT)_per_s": 16.3}}}, "species": [{"species": "[LiCl]2", "name": "lithium chloride dimer", "formula": "Cl2Li2", "spin": "singlet", "starts_relaxed": {"by the learned potential": 40, "by DFT, until clearly higher": 3}, "in_PBE0-D3(BJ)": {"bonds_to_the_centre": [{"ligand": "Cl", "count": 2, "binds": "bridging", "distances_Å": {"Li–Cl": [2.192, 2.193]}, "sum_of_those_bonds'_orders": 0.37, "ligand's_intrinsic_charge_e": -0.83}], "angles_degrees": {"Cl–Li–Cl": [108]}, "distance_between_the_centres_Å": 2.562, "bond_order_between_the_centres": 0.0, "centre's_charge_e": {"intrinsic": 0.83, "Bader": 0.9}, "dipole_moment_D": 0.01, "highest_filled_level_eV": -8.05, "orbital_gap_eV": 7.24, "zero_point_energy_kJ_per_mol": 13.3, "entropy_at_298_K_J_per_mol_K": 291, "strongest_harmonic_infrared_bands_[cm⁻¹,km/mol]": [[178, 104], [382, 191], [531, 250]], "atoms_Å": "Li 0.000 0.000 0.000; Cl 0.108 -2.169 -0.301; Li 2.150 -1.380 -0.200; Cl 2.044 0.789 0.105"}}, {"species": "LiCl", "name": "lithium chloride", "formula": "ClLi", "spin": "singlet", "starts_relaxed": {"by the learned potential": 8, "by DFT, until clearly higher": 1}, "in_PBE0-D3(BJ)": {"bonds_to_the_centre": [{"ligand": "Cl", "count": 1, "distances_Å": {"Li–Cl": 2.022}, "bond_order": 0.3, "relaxed_force_constant_N_per_m": 141, "ligand's_intrinsic_charge_e": -0.88}], "centre's_charge_e": {"intrinsic": 0.88, "Bader": 0.92}, "dipole_moment_D": 7.01, "highest_filled_level_eV": -7.15, "orbital_gap_eV": 5.83, "zero_point_energy_kJ_per_mol": 3.8, "entropy_at_298_K_J_per_mol_K": 213, "strongest_harmonic_infrared_bands_[cm⁻¹,km/mol]": [[643, 127]], "atoms_Å": "Li 0.000 0.000 0.000; Cl -1.262 -1.561 -0.248"}}], "notes_on_the_results": {"remarks": ["The dimer is bridged by 2 Cl."]}, "run_times": ["search over shapes, conformers and spins, with the learned potential OrbMol-v2, 2 runs (2 to 4 atoms): 12 to 29 s each on 4 vCPUs (AMD EPYC).", "PBE0-D3(BJ) relaxations and vibrations, in the DFT code, 2 runs (2 to 4 atoms): 5 to 22 s each on 4 vCPUs (AMD EPYC).", "single points in four functionals, with PBE0's charges and bond orders, in the DFT code, 2 runs (2 to 4 atoms): 8 to 10 s each on 4 vCPUs (AMD EPYC).", "CCSD(T) in a triple-zeta basis, and MP2 in a quadruple-zeta one, in the DFT code, 2 runs (2 to 4 atoms): 3 to 5 s each on 4 vCPUs (AMD EPYC)."]}